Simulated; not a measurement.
{"formula": "Li3Ce3HfS8", "space_group": "R-3m", "property": "a calculation that gave no result", "of": {"calculation": "an absorption spectrum", "settings": {"gap": "HSE06", "wavelength": 589, "thickness": 500}}, "method": {"name": "an absorption spectrum, for the crystal as relaxed in r²SCAN", "program": "dft"}, "notes": ["The remaining notes are on the crystal's structure and ground state.", "r²SCAN leaves the 4f electron of trivalent Ce at the Fermi level, which can make an insulator a metal. A partly filled 4f shell has several states in r²SCAN, and a calculation can end in one that is up to 0.1 eV per atom above the lowest.", "Beside the open 4f shell of trivalent Ce, Eu or Yb, the gap in r²SCAN usually opens at the 4f levels, and was 4 to 8 times too narrow in our tests on five oxides.", "r²SCAN can choose the wrong magnetic order, or give one to a crystal that really has none."], "caution": "The crystal's structure or ground state is in some doubt; see the notes after the results.", "structure": {"cell": {"a": 8.089, "c": 18.316}, "sites": [["Li", "9d", 0.5, 0, 0.5], ["Ce", "9e", 0.5, 0, 0], ["Hf", "3a", 0, 0, 0], ["S", "6c", 0, 0, 0.2478], ["S", "18h", 0.1506, 0.8494, 0.0804]], "relaxed_in": "r²SCAN", "starting_structure": "a calculated one from the Alexandria database"}, "ground_state": {"method": "r²SCAN", "program": "dft", "energy_above_hull_meV_per_atom": 47, "magnetic_order": "antiferromagnetic", "kind_of_order_is_decided_in_this_method": false}, "notes_on_the_results": {"notes": ["It was stopped before it finished.", "The remaining notes are on the crystal's structure and ground state.", "The magnetic order is undecided, since the lowest states are too close to rank with confidence.", "The magnetic order is in doubt, since the runs that ranked the orders may have filled the orbitals differently."]}, "run_times": {"this_calculation": ["r²SCAN single point with independent-particle optics, unfinished (30 atoms, 64 k-points, 210 empty bands, spin-polarised): 5.0 h on 16 vCPUs (Intel Xeon)."]}}